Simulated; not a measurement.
{"formula": "Li2IrO3", "space_group": "C2/m", "property": "relaxed structure and ground state", "method": {"name": "LAK", "program": "VASP 6.6.1", "in_general": "The crystal is relaxed with density functional theory in VASP, a plane-wave PAW code, using LAK, a meta-GGA functional, with spin. DFT starts from a learned potential's guess (PET-MAD or PET-OMat) where that lies near the starting structure, and from the starting structure too where the guess goes far. A few collinear magnetic orders are tried wherever a moment survives, and the relaxation keeps the starting symmetry unless such an order lowers it. All this is at 0 K, for perfectly ordered crystals, without zero-point energy, spin–orbit coupling, a Hubbard U or long-range dispersion forces. VASP gives the energies, forces and stresses, and our own optimiser moves the atoms and the cell, with the stress corrected for the finite cutoff."}, "values": {"volume_Å3_per_atom": 9.28, "density_g_per_cm3": 7.58, "formation_energy_eV_per_atom": -1.593, "band_gap_eV": 0.33, "least_direct_gap_eV": 0.36, "magnetic_order": "antiferromagnetic", "net_spin_moment_μB_per_formula_unit": 0.0, "largest_atomic_spin_moment_μB": 0.53}, "structure": {"cell": {"a": 5.101, "b": 8.991, "c": 5.13, "beta": 108.8}, "sites": [["Li", "2a", 0, 0, 0], ["Li", "2d", 0, 0.5, 0.5], ["Li", "4g", 0, 0.3442, 0], ["Ir", "4h", 0, 0.1698, 0.5], ["O", "4i", 0.232, 0, 0.7317], ["O", "8j", 0.2516, 0.1704, 0.2627]], "relaxed_in": "LAK", "starting_structure": "a calculated one from the Open Quantum Materials Database", "before_relaxation": {"space_group": "C2/m", "cell": {"a": 5.083, "b": 8.891, "c": 5.096, "beta": 109.39}, "sites": [["Li", "2a", 0, 0, 0], ["Li", "2d", 0, 0.5, 0.5], ["Li", "4g", 0, 0.3411, 0], ["Ir", "4h", 0, 0.1682, 0.5], ["O", "4i", 0.2366, 0, 0.7368], ["O", "8j", 0.2483, 0.1704, 0.2579]]}}, "notes_on_the_results": {"notes": ["Relaxed Li₂IrO₃: space group C2/m, 12 atoms in the primitive cell, 9.28 Å³ per atom, 7.58 g/cm³", "Neighbours: Li1 has 6 O (2 at 2.08 and 4 at 2.17 Å) [LiO₆ octahedron, angles 86 to 94°]. Li2 has 6 O (2 at 2.08 and 4 at 2.11 Å) [LiO₆ octahedron, angles 87 to 93°]. Li3 has 6 O (2 at 2.12, 2 at 2.13 and 2 at 2.19 Å) [LiO₆ octahedron, angles 85 to 97°]. Ir has 6 O (2 at 2.03, 2 at 2.04 and 2 at 2.06 Å) [IrO₆ octahedron, angles 84 to 93°]. O1 has 2 Ir at 2.06 Å and 4 Li (2 at 2.08 and 2 at 2.12 Å). O2 has 2 Ir at 2.03 and 2.04 Å and 4 Li at 2.11 to 2.19 Å. The shortest Li–Li distance is 2.80 Å, Ir–Ir 2.93 Å and Li–Ir 2.97 Å.", "Formation energy: −1.593 eV per atom, from bcc Li (space group Im-3m), fcc Ir (space group Fm-3m) and O₂ molecules.", "Magnetism: antiferromagnetic, with no net moment. Spins are opposed in half of the Ir–Ir pairs at 2.93 Å and in none at 3.05 Å. The spins form (110) layers 1.4 to 2.8 Å apart, two up and two down. The moments within atomic spheres, whose radii are about 0.4 of each atom's shortest bond and so grow with it, are Ir ±0.53; O1 ±0.05; O2 ±0.15 and ±0.02 μB.", "This is the lowest state found from 14 collinear starts. On the structure to which parallel spins first relaxed, rougher runs with fewer k-points give the states these energies in meV per Ir, by the share of Ir–Ir pairs that are opposed: parallel, 0; none at 2.90 Å, none at 3.08 Å, all at 5.13 Å and all at 5.16 Å, +1.1; none at 2.90 Å, all at 3.08 Å, none at 5.13 Å and none at 5.16 Å, +6.2; none at 2.90 Å, all at 3.08 Å, all at 5.13 Å and all at 5.16 Å, +8.7; this order (half at 2.90 Å, none at 3.08 Å, none at 5.13 Å and half at 5.16 Å), +51; all at 2.90 Å, none at 3.08 Å, none at 5.13 Å and all at 5.16 Å (0.2 μB on Ir), +131. With each relaxed and with the full k-points, this state lies 2.9 meV per Ir below parallel spins. The list leaves out further states, from +32 up. In the list, the states at 0, +1.1 and +131 are metals.", "Parallel spins gain 10.7 meV per Ir by a distortion that changes the crystal's symmetry, to which an opposed order led, and the comparison allows for that.", "This order strains the crystal by up to 2.3% and shifts atoms by up to 0.06 Å, which is averaged out in the structure above. Before that averaging, Ir has 6 O at 2.03 to 2.08 Å.", "Band gap (LAK): 0.33 eV, indirect. The least direct gap is 0.36 eV. That is in the zone of the magnetic cell, which is twice as large as the crystal's primitive cell and folds its bands."]}, "run_times": {"this_calculation": ["VASP, LAK single point, 8 runs (12 atoms, light settings): from 3.2 min (45 k-points, spin-polarised) to 12 min (192 k-points, spin-polarised) on 4 vCPUs (AMD EPYC), summing to 68 min.", "VASP, LAK single point, 16 runs (spin-polarised): from 4.9 min (24 atoms, 80 k-points, light settings) to 42 min (48 atoms, 48 k-points, light settings) on 16 vCPUs, summing to 3.3 h.", "VASP, LAK single point, 2 runs (spin-polarised): 23 min (24 atoms, 224 k-points) and 61 min (48 atoms, 72 k-points) on 32 vCPUs (AMD EPYC).", "The learned potential PET-OMat, finite-difference Hessian to precondition DFT's relaxation, 7 runs: from 8 s (12 atoms) to 16 s (48 atoms) on 4 vCPUs (AMD EPYC), summing to 85 s.", "VASP, LAK relaxation (12 atoms, 192 k-points, spin-polarised, 5 steps): 35 min on 16 vCPUs (Intel Xeon).", "VASP, LAK relaxation, 6 runs (spin-polarised): from 19 min (12 atoms, 8×8×8 k-mesh, 3 steps) to 3.9 h (48 atoms, 56 k-points, 14 steps) on 32 vCPUs, summing to 6.8 h.", "VASP, LAK single point with band energies (24 atoms, 144 k-points, bands at 390 k-points, spin-polarised): 62 min on 32 vCPUs (AMD EPYC).", "Together these used 364 vCPU-hours."]}}